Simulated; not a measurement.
{"formula": "LaTiO2N", "space_group": "P2_1", "property": "spin–orbit splittings at the band edges", "method": {"name": "r²SCAN with spin–orbit coupling", "program": "dft", "known_error": "In our tests on 11 semiconductors with no atom heavier than tellurium, r²SCAN's split-off energies were typically 5% under the measured ones (in Carrier and Wei, arXiv:cond-mat/0403409), while its gaps are usually too narrow, and its spin splittings have had only one test against measurement (Sakano et al., arXiv:1205.3005)."}, "notes": ["The bands, and so the gap, were made self-consistent with spin–orbit coupling, with no atom moved.", "The remaining notes are on the crystal's structure and ground state.", "The gap in r²SCAN is typically 20 to 30% too narrow, by our tests."], "structure": {"cell": {"a": 5.543, "b": 5.558, "c": 7.993, "beta": 90.44}, "sites": [["La", "2a", 0.2485, 0, 0.2416], ["La", "2a", 0.2477, 0.9918, 0.7572], ["Ti", "2a", 0.249, 0.4949, 0.5146], ["Ti", "2a", 0.2651, 0.497, 0.9973], ["O", "2a", 0.0482, 0.1778, 0.9869], ["O", "2a", 0.0518, 0.787, 0.4854], ["O", "2a", 0.2372, 0.4489, 0.2517], ["O", "2a", 0.4521, 0.1874, 0.5142], ["N", "2a", 0.2442, 0.5129, 0.7459], ["N", "2a", 0.4569, 0.7752, 0.0133]], "relaxed_in": "r²SCAN", "starting_structure": "a calculated one from the Alexandria database"}, "values": {"r²SCAN_gap_without_the_coupling_eV": 1.58, "r²SCAN_gap_with_the_coupling_eV": 1.58, "valence_top_at": "Γ", "conduction_bottom_at": "Γ", "valence_spin_splitting_meV": 0, "valence_spin_splitting_coefficient_α_eV_Å": "under 0.05", "conduction_spin_splitting_meV": 2, "conduction_spin_splitting_coefficient_α_eV_Å": "under 0.05"}, "ground_state": {"method": "r²SCAN", "program": "dft", "energy_above_hull_meV_per_atom": 0, "magnetic_order": "none"}, "notes_on_the_results": {"notes": ["Without the coupling, the conduction edge at Γ has three levels within 232 meV. With it, the second pair of levels there lies 215 meV higher than the first, and the third 238 meV higher. The closest fit to one threefold level has a split-off energy of 30 meV. That doesn't count as a value, since they may be unrelated f levels of La.", "Without the coupling, the valence edge isn't a threefold level that lies clear of the other bands, so it gets no split-off energy.", "Spins at the valence edge: the band's two branches lie within 1 meV of each other. Near Γ they have no splitting that is linear in k, or one with a coefficient under 0.05 eV Å. The fit gives about 0.026, which is too small to be resolved here.", "Spins at the conduction edge: the band's two branches lie 1.7 meV apart. The edge lies 0.131 Å⁻¹ from Γ, where time reversal makes them meet, and under 1 meV lower than the band there. Near Γ they have no splitting that is linear in k, or one with a coefficient under 0.05 eV Å. The fit gives about 0.015, which is too small to be resolved here."]}, "run_times": {"this_property": ["r²SCAN+SOC single point with band energies (20 atoms, 36 k-points, with a search for the band edges over many further k-points): 69 s on 16 vCPUs (AMD EPYC)."]}}